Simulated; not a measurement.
{"formula": "SnMoO4", "space_group": "I4_1md", "property": "plasma frequency and Fermi velocity", "method": {"name": "r²SCAN", "program": "The DFT code and BoltzTraP2 26.3.1", "known_error": "In our tests on 28 metals, its plasma frequencies missed the measured ones by 13% in the median and were mostly too high, most of all in the magnets Fe and FeSn, at 1.7 and 2.6 times the measured."}, "notes": ["BoltzTraP2 interpolated the bands from 349 irreducible k-points. The sums over the Fermi surface are at 300 K, without spin–orbit coupling. The plasma frequency is Drude's, unscreened. All electrons are taken to have one mean free path λ, which isn't calculated. Correlations that make electrons heavier are left out.", "These are the figures of the magnetic order that is given, and can change much with that order.", "The remaining notes are on the crystal's structure and ground state.", "Without a U, r²SCAN can turn an insulating oxide or halide with moments into a metal.", "r²SCAN can give a metal moments that are too large, or that the real one lacks, and can choose the wrong order."], "caution": "Some of these results are doubtful; see the notes after them.", "structure": {"cell": {"a": 6.639, "c": 6.411}, "sites": [["Sn", "4a", 0, 0, 0], ["Mo", "4a", 0, 0, 0.5002], ["O", "8b", 0, 0.1931, 0.2509], ["O", "8b", 0, 0.1977, 0.7454]], "relaxed_in": "r²SCAN", "starting_structure": "a calculated one, made by putting other elements into a structure from the Materials Project or the Crystallography Open Database and relaxing it with the learned potential PET-OMat"}, "values": {"plasma_frequency_eV": 1.02, "rms_fermi_velocity_1e5_m_per_s": 1.96, "resistivity_times_mean_free_path_1e-16_ohm_m2": 99.3, "lowest_plasma_frequency_eV": 0.66, "highest_plasma_frequency_eV": 1.16, "resistivity_times_mean_free_path_along_best_axis_1e-16_ohm_m2": 78.8, "resistivity_times_mean_free_path_along_worst_axis_1e-16_ohm_m2": 206, "spin_polarisation_of_current_percent": 100}, "ground_state": {"method": "r²SCAN", "program": "dft", "energy_above_hull_meV_per_atom": 72, "magnetic_order": "ferromagnetic"}, "notes_on_the_results": {"notes": ["The plasma frequency is 1.16 eV in the ab plane and 0.66 along c, with a root mean square of 1.02.", "The resistivity times λ is 78.8 × 10⁻¹⁶ Ω m² in the ab plane and 206 along c, with a harmonic mean of 99.3.", "The mean plasma frequency is 1.02 eV for the majority spin and 0.00 eV for the minority spin, which add in squares. In these sums the two spins have 0.12 and 0.00 states per eV and atom. With one relaxation time, the current's spin polarisation is 100%, in favour of the majority spin.", "In this method it has few carriers, whose number rests on a slight overlap of the bands, so these figures are only rough."]}, "run_times": {"this_property": ["r²SCAN single point with band energies, 5 runs (12 atoms, 768 k-points, spin-polarised): from 17 s (bands at 59 k-points) to 41 s (bands at 349 k-points) on 16 vCPUs (AMD EPYC), summing to 2.5 min.", "BoltzTraP2, band interpolation and Boltzmann transport, 3 runs (12 atoms, 4 bands): from 3 s (349 irreducible k-points) to 4 s (138 irreducible k-points) on 4 vCPUs (AMD EPYC), summing to 11 s.", "Together these used 40 vCPU-minutes."]}}